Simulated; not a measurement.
{"material": "amorphous SiO₂/largely crystalline HfO₂ with an oxide layer of 75% Tb and 25% Mg", "family": "dipole layers between amorphous silica and largely crystalline hafnia", "design": {"dopant": "Tb", "codopant": "Mg", "share": 25}, "added_cations_1e14_per_cm2": {"Mg": 1.81, "Tb": 5.44}, "method": "Learned potentials made this structure. NEP89 quenched the two films, and PET-MAD relaxed them, and then, with every mass set to 25 u, melted the middle of the stack at 5000 K, held it at 3200 K for 4.5 ps, cooled it to 1400 K in 9 ps and then to 100 K, and relaxed it. r²SCAN in our DFT code at 500 eV (PAW, Γ point, dipole correction) then relaxed it for up to 12 steps, towards 0.12 eV/Å. Atoms tagged 0 stayed where the potentials put them, and those tagged 2 moved as one body. The undoped stacks' and crystalline oxides' values were calculated beforehand in our DFT code, with the same PAW files. A threshold shift is the vacuum step of a blank, which is the same stack with a layer of HfO₂, less this stack's. The learned potential is poor for open 4f shells, so it melted Y in place of Tb, and only the DFT relaxation tells the two apart. There Tb is trivalent, with its 4f electrons held in the core, so their levels are left out of the gap.", "check_against_measurements": "This method missed its check: for six elements, differences between mean shifts were 0.32 V off, where 0.25 was allowed and predicting no change gives 0.44. That supports a large change's direction, and not its size. The other quantities are unchecked. No measured shift was compared for Tb.", "limits": "There is no silicon channel, gate metal or fixed charge, and the layer was put at the interface by hand. The potentials have no explicit long-range electrostatics. PET-MAD's energies favour large dipoles more than r²SCAN's do, so it probably exaggerates differences between layers. The slab's free faces can set its gap. The melt's height is fixed by an assumed volume for each oxide, which the added thickness mostly repeats.", "note": "This is one small glass. Its step scatters from glass to glass by 0.6 to 1.2 V, depending on the layer, so only the mean of many is a prediction. A state's shares are as our DFT code divides it among the atoms, and another division would give other shares.", "caution": "Some of these results are doubtful; see the notes after them.", "zero_of_the_shifts": "The blank only adds HfO₂ to HfO₂, which should shift nothing, yet its vacuum step lies 0.26 ± 0.05 V from that of the stack with no layer, for an unknown cause. So the zero of these shifts is unsure by about that much, and those from the blank were mostly more negative than the measured ones.", "threshold_shift_of_all_cells_V": {"mean": -0.389, "standard_error": 0.071, "cells": 128, "mean_from_the_stack_with_no_layer": -0.124}, "r2SCAN": {"vacuum_step_hafnia_less_silica_eV": -1.224, "slab_gap_eV": 3.896, "highest_filled_state_shares": {"O": 0.96, "Si": 0.0, "Hf": 0.04, "Tb": 0.0, "Mg": 0.0}, "lowest_empty_state_shares": {"O": 0.46, "Si": 0.01, "Hf": 0.3, "Tb": 0.22, "Mg": 0.01}, "threshold_shift_V": -0.601, "largest_force_left_eV_per_angstrom": 0.446, "dopants": {"Mg": {"effective_coordination_number": 4.27, "oxygen_bond_angstrom": 2.035, "share_of_its_oxygens_on_Si": 1.0, "share_of_its_oxygens_on_Hf": 0.38}, "Tb": {"effective_coordination_number": 5.12, "oxygen_bond_angstrom": 2.262, "share_of_its_oxygens_on_Si": 0.48, "share_of_its_oxygens_on_Hf": 0.57}}, "Si_O_Si_bridges": 41, "oxygens_on_one_Si": 14, "O_O_bonds": 0}, "structure_from_the_learned_potentials": {"cell_angstrom": [10.5, 10.5, 29.0], "elements": "O Si O O O O O O Si Si O O O Si O O O Si O O Si O O O Si Si O Si Si Si Si O O O O O O Si Si O Si O Si O O O O O Si Si O O O Si O O O Si O O Si O Si O O Si Si O O O O O Hf O O O Hf O O O O O O O O O Hf O Hf O O O O O O O Hf O O O O O Hf O Hf O O O Hf O Hf Hf Hf O O O Hf O Hf Hf O O O Hf Hf O Hf O Hf O O Hf O O O Hf O Hf Hf Hf O Hf O O O Tb Tb O O O Tb Mg O O Tb O Tb Tb O O O O Mg", "tags": "1100001100011111010100011011000110001000100101011100010010010101011010002121112222112222121221221112211112122222121211112112212221221111121221111111111111111111111", "positions_angstrom": [[0.194, 4.508, 12.19], [0.674, 1.313, 9.324], [7.84, 9.416, 5.726], [8.157, 5.403, 7.515], [1.144, 0.239, 5.973], [3.814, 4.537, 5.713], [7.409, 8.881, 10.115], [6.605, 0.894, 9.855], [5.002, 1.686, 6.248], [2.759, 5.348, 6.676], [5.724, 2.92, 5.502], [3.509, 0.172, 12.125], [4.875, 9.381, 10.259], [4.391, 9.276, 11.792], [8.728, 2.771, 11.808], [1.232, 9.59, 12.782], [7.448, 3.324, 9.024], [9.854, 3.629, 11.077], [1.737, 1.59, 8.095], [7.833, 8.494, 15.232], [8.158, 5.497, 5.888], [0.932, 2.723, 5.775], [3.029, 6.828, 6.094], [9.293, 4.77, 9.99], [8.602, 8.847, 11.236], [9.995, 9.21, 8.778], [9.939, 8.712, 10.312], [1.856, 0.406, 12.019], [6.322, 9.556, 6.292], [4.019, 7.942, 6.71], [8.679, 4.283, 8.566], [5.108, 5.591, 10.122], [8.585, 7.558, 12.208], [1.177, 5.092, 6.575], [6.14, 9.698, 7.91], [0.122, 8.522, 5.73], [1.702, 1.644, 13.02], [4.744, 5.787, 8.572], [5.435, 4.437, 5.957], [9.903, 0.354, 8.828], [6.404, 4.822, 13.858], [5.652, 0.36, 5.632], [0.051, 3.935, 6.353], [6.874, 6.404, 13.966], [9.838, 3.474, 7.747], [5.17, 3.01, 10.263], [8.956, 8.503, 7.766], [1.462, 0.451, 10.477], [2.215, 8.377, 13.308], [6.172, 2.322, 9.183], [4.578, 7.365, 8.147], [5.369, 8.294, 5.878], [9.338, 4.465, 5.399], [7.835, 6.906, 15.234], [8.583, 6.984, 5.488], [2.973, 9.179, 6.62], [0.281, 2.648, 10.142], [1.333, 9.26, 6.577], [5.412, 1.902, 7.794], [3.494, 4.261, 11.958], [9.041, 8.372, 6.144], [8.284, 10.052, 12.287], [1.845, 1.586, 6.475], [1.22, 7.082, 13.576], [5.596, 4.886, 7.519], [4.883, 4.336, 11.182], [6.259, 9.835, 9.512], [3.397, 1.702, 6.066], [5.494, 9.318, 12.926], [3.217, 5.222, 8.259], [0.969, 8.95, 8.133], [6.674, 5.241, 5.258], [6.458, 7.73, 23.315], [4.362, 7.975, 17.659], [10.414, 5.991, 23.689], [4.259, 9.524, 20.006], [8.295, 9.174, 18.417], [6.899, 0.133, 18.898], [2.356, 9.488, 23.736], [5.161, 9.479, 23.685], [2.675, 4.232, 21.912], [10.455, 4.243, 21.725], [6.944, 7.776, 19.019], [5.171, 4.709, 14.941], [2.357, 5.982, 23.73], [7.93, 0.733, 21.924], [6.456, 0.73, 23.312], [7.602, 9.484, 23.742], [0.185, 4.204, 19.522], [10.461, 0.734, 21.728], [9.484, 4.598, 17.813], [10.407, 2.495, 23.679], [2.68, 0.732, 21.921], [4.065, 6.005, 20.046], [5.211, 7.724, 21.727], [7.933, 7.737, 21.931], [5.029, 7.726, 19.563], [7.686, 2.699, 16.948], [2.497, 6.709, 16.385], [5.204, 4.229, 21.719], [2.35, 2.486, 23.731], [2.188, 0.255, 16.456], [5.031, 0.875, 19.495], [9.285, 9.243, 20.03], [2.499, 8.752, 16.951], [10.463, 7.748, 21.736], [6.053, 4.487, 12.323], [7.927, 4.238, 21.919], [3.795, 5.981, 22.202], [7.598, 2.484, 23.73], [9.045, 5.987, 22.215], [1.207, 4.236, 23.309], [2.55, 2.29, 17.171], [5.21, 0.726, 21.724], [1.579, 8.673, 18.659], [5.16, 5.975, 23.681], [8.048, 5.952, 18.408], [4.082, 3.964, 17.596], [0.247, 7.589, 19.644], [0.733, 6.623, 15.496], [5.156, 2.482, 23.678], [3.299, 2.555, 15.264], [4.358, 1.255, 17.627], [1.213, 7.737, 23.319], [1.207, 0.736, 23.313], [6.144, 5.322, 18.616], [3.796, 9.483, 22.207], [7.603, 5.98, 23.74], [9.04, 2.488, 22.205], [9.128, 5.981, 20.108], [10.412, 9.495, 23.7], [3.791, 2.483, 22.201], [3.858, 2.416, 20.103], [0.882, 4.665, 15.1], [9.226, 0.293, 17.546], [0.002, 0.329, 16.001], [0.595, 8.697, 15.964], [6.453, 4.231, 23.307], [8.036, 1.856, 18.659], [9.049, 9.487, 22.219], [2.681, 7.735, 21.924], [4.838, 4.128, 19.56], [9.229, 2.684, 19.976], [1.198, 5.909, 19.529], [9.279, 6.194, 14.899], [5.65, 2.752, 16.058], [3.828, 0.545, 14.401], [5.824, 1.311, 14.496], [6.307, 2.607, 19.4], [3.033, 8.884, 14.627], [7.792, 1.515, 13.215], [7.203, 8.63, 13.382], [1.564, 3.116, 18.712], [9.34, 1.311, 14.734], [9.442, 3.553, 15.735], [7.154, 6.233, 16.526], [4.633, 5.932, 16.721], [2.06, 3.728, 13.438], [3.274, 8.097, 12.083], [0.575, 2.179, 16.461], [7.507, 3.74, 14.394], [9.419, 7.506, 17.951], [9.94, 6.273, 12.687]]}, "structure_after_r2SCAN": {"cell_angstrom": [10.5, 10.5, 29.0], "elements": "O Si O O O O O O Si Si O O O Si O O O Si O O Si O O O Si Si O Si Si Si Si O O O O O O Si Si O Si O Si O O O O O Si Si O O O Si O O O Si O O Si O Si O O Si Si O O O O O Hf O O O Hf O O O O O O O O O Hf O Hf O O O O O O O Hf O O O O O Hf O Hf O O O Hf O Hf Hf Hf O O O Hf O Hf Hf O O O Hf Hf O Hf O Hf O O Hf O O O Hf O Hf Hf Hf O Hf O O O Tb Tb O O O Tb Mg O O Tb O Tb Tb O O O O Mg", "tags": "1100001100011111010100011011000110001000100101011100010010010101011010002121112222112222121221221112211112122222121211112112212221221111121221111111111111111111111", "positions_angstrom": [[0.265, 4.458, 12.143], [0.708, 1.271, 9.335], [7.84, 9.416, 5.726], [8.157, 5.403, 7.515], [1.144, 0.239, 5.973], [3.814, 4.537, 5.713], [7.351, 8.812, 10.077], [6.627, 0.885, 9.868], [5.002, 1.686, 6.248], [2.759, 5.348, 6.676], [5.724, 2.92, 5.502], [3.5, 0.186, 12.166], [4.829, 9.433, 10.218], [4.298, 9.263, 11.726], [8.775, 2.775, 11.65], [1.27, 9.705, 13.024], [7.448, 3.324, 9.024], [9.949, 3.623, 11.011], [1.737, 1.59, 8.095], [7.852, 8.175, 15.343], [8.158, 5.497, 5.888], [0.932, 2.723, 5.775], [3.029, 6.828, 6.094], [9.354, 4.779, 9.952], [8.556, 8.676, 11.173], [9.995, 9.21, 8.778], [9.917, 8.658, 10.287], [1.84, 0.439, 12.045], [6.322, 9.556, 6.292], [4.019, 7.942, 6.71], [8.679, 4.283, 8.566], [5.164, 5.631, 10.087], [8.546, 7.367, 12.094], [1.177, 5.092, 6.575], [6.14, 9.698, 7.91], [0.122, 8.522, 5.73], [1.509, 1.753, 12.824], [4.744, 5.787, 8.572], [5.435, 4.437, 5.957], [9.903, 0.354, 8.828], [6.363, 4.746, 13.599], [5.652, 0.36, 5.632], [0.051, 3.935, 6.353], [6.778, 6.353, 13.783], [9.838, 3.474, 7.747], [5.099, 2.992, 10.141], [8.956, 8.503, 7.766], [1.447, 0.352, 10.491], [2.157, 8.295, 13.278], [6.185, 2.31, 9.16], [4.578, 7.365, 8.147], [5.369, 8.294, 5.878], [9.338, 4.465, 5.399], [7.807, 6.581, 15.06], [8.583, 6.984, 5.488], [2.973, 9.179, 6.62], [0.378, 2.644, 10.091], [1.333, 9.26, 6.577], [5.412, 1.902, 7.794], [3.53, 4.346, 11.823], [9.041, 8.372, 6.144], [8.26, 9.835, 12.268], [1.845, 1.586, 6.475], [1.116, 7.075, 13.502], [5.596, 4.886, 7.519], [4.897, 4.328, 11.046], [6.242, 9.828, 9.505], [3.397, 1.702, 6.066], [5.431, 9.175, 12.854], [3.217, 5.222, 8.259], [0.969, 8.95, 8.133], [6.674, 5.241, 5.258], [6.733, 7.369, 22.775], [4.552, 7.704, 17.199], [10.689, 5.63, 23.149], [4.554, 9.153, 19.498], [8.554, 8.813, 17.606], [7.165, -0.301, 18.236], [2.631, 9.126, 23.196], [5.436, 9.118, 23.145], [2.949, 3.871, 21.372], [10.73, 3.882, 21.186], [7.247, 7.395, 18.35], [5.04, 4.585, 14.537], [2.632, 5.62, 23.19], [8.205, 0.372, 21.384], [6.731, 0.369, 22.772], [7.877, 9.123, 23.202], [0.451, 3.921, 19.026], [10.736, 0.373, 21.189], [9.823, 4.321, 17.314], [10.681, 2.134, 23.14], [2.955, 0.371, 21.381], [4.386, 5.677, 19.438], [5.486, 7.363, 21.187], [8.208, 7.376, 21.391], [5.38, 7.398, 19.044], [8.009, 2.477, 16.569], [2.372, 6.588, 16.263], [5.479, 3.868, 21.179], [2.625, 2.125, 23.191], [2.409, 0.064, 16.084], [5.326, 0.483, 18.917], [9.455, 8.811, 19.341], [2.658, 8.59, 16.685], [10.738, 7.387, 21.196], [6.16, 4.395, 12.063], [8.202, 3.877, 21.379], [4.069, 5.62, 21.662], [7.872, 2.122, 23.19], [9.32, 5.626, 21.675], [1.482, 3.875, 22.769], [2.785, 2.021, 16.769], [5.485, 0.365, 21.184], [1.811, 8.543, 18.413], [5.434, 5.614, 23.141], [8.318, 5.541, 17.972], [4.337, 3.676, 17.202], [0.486, 7.298, 19.145], [0.527, 6.55, 15.547], [5.43, 2.121, 23.138], [3.51, 2.359, 14.896], [4.633, 0.884, 17.039], [1.487, 7.376, 22.779], [1.482, 0.375, 22.774], [6.728, 4.714, 18.603], [4.071, 9.122, 21.668], [7.877, 5.619, 23.2], [9.315, 2.126, 21.666], [9.444, 5.674, 19.606], [10.687, 9.134, 23.16], [4.066, 2.122, 21.661], [4.135, 2.005, 19.564], [1.023, 4.675, 14.955], [9.503, 0.036, 16.97], [0.267, 0.21, 15.396], [0.735, 8.641, 15.675], [6.727, 3.87, 22.767], [8.345, 1.453, 18.157], [9.324, 9.126, 21.68], [2.956, 7.374, 21.384], [5.146, 3.74, 19.119], [9.493, 2.354, 19.459], [1.474, 5.621, 18.992], [9.242, 5.964, 14.571], [5.96, 2.693, 15.755], [4.181, 0.233, 14.433], [6.108, 1.107, 14.325], [6.563, 2.129, 18.874], [3.207, 8.56, 14.497], [7.817, 1.384, 12.903], [7.167, 8.456, 13.348], [1.827, 2.798, 18.307], [9.436, 1.213, 14.322], [9.636, 3.375, 15.234], [7.176, 5.671, 16.215], [4.331, 5.682, 16.305], [2.223, 3.688, 13.367], [3.095, 8.158, 11.917], [0.852, 2.025, 15.926], [7.439, 3.671, 14.183], [9.812, 7.061, 17.259], [10.022, 6.207, 12.603]]}, "notes_on_the_results": {"known_limit": "Where our DFT code holds a lanthanide's 4f shell in the core, it uses pslibrary's PAW files with an added f projector. That projector was set by agreement with VASP, so a repeat in VASP isn't wholly independent. "}, "run_times": ["melt and quench of 2 cells with the learned potential PET-MAD, 64 runs (163 atoms): 2,876 to 5,284 s each on 4 vCPUs (AMD EPYC, Intel Xeon).", "r²SCAN relaxation in our DFT code, 128 runs (163 atoms): 132 to 1,214 s each on 16 vCPUs (AMD EPYC, Intel Xeon).", "HSE06 single point in our DFT code, 4 runs (163 atoms): 536 to 1,090 s each on 16 vCPUs (AMD EPYC, Intel Xeon)."]}